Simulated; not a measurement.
{"material": "amorphous Sb₅₁Ge₁₇Se₂₆Te₆", "nominal_atomic_percent": {"Ge": 17.0, "Sb": 51.0, "Se": 26.0, "Te": 6.0}, "how_its_cells_were_made": "A learned potential (a NEP) cooled 6 melts of about 100 atoms (starting temperature 1200 K) at 0.7 K/ps, under 0.3 GPa, and another, PET-MAD, annealed them. VASP, in r²SCAN+rVV10 without spin, then relaxed each glass's atoms and volume at 0 K. The melts were cooled under a load, which was chosen to bring six trial glasses near their measured densities. So fast a quench leaves more disorder than a real glass has, and the composition may really crystallise or unmix.", "cell": "Number 3 of 6. One cell's values scatter about the glass's.", "atoms_in_the_cell": {"Ge": 17, "Sb": 50, "Se": 26, "Te": 6}, "structure": {"method": "A learned potential's quench, last relaxed in r²SCAN+rVV10 by our DFT code.", "cubic_cell_side_angstrom": 14.552, "positions_angstrom": {"Ge": [[4.14, 10.33, 9.17], [5.43, 8.3, 6.58], [10.18, 2.5, 8.28], [4.9, 13.59, 0.78], [7.71, 1.55, 1.66], [5.83, 7.55, 2.8], [6.73, 9.81, 12.07], [0.53, 10.59, 9.6], [12.36, 9.95, 12.67], [3.73, 7.65, 1.41], [9.25, 8.25, 8.25], [2.27, 5.49, 11.68], [2.74, 1.16, 7.27], [9.67, 7.32, 11.9], [4.07, 3.06, 6.37], [7.73, 5.86, 0.31], [9.81, 4.66, 0.76]], "Sb": [[5.85, 5.12, 3.88], [12.34, 13.97, 2.45], [13.95, 9.84, 4.69], [1.93, 0.64, 12.99], [3.9, 12.79, 10.33], [10.57, 3.99, 6.07], [9.58, 2.22, 4.06], [1.43, 1.02, 4.9], [0.23, 11.43, 0.72], [12.93, 7.51, 6.82], [12.29, 2.2, 3.07], [1.0, 12.37, 4.57], [3.52, 10.87, 4.01], [4.74, 14.0, 7.8], [11.86, 3.53, 11.38], [12.48, 12.41, 13.79], [12.06, 7.44, 0.98], [12.39, 6.39, 10.93], [14.17, 5.26, 5.39], [12.13, 13.7, 5.32], [2.04, 9.1, 7.94], [10.07, 0.37, 12.43], [8.19, 13.12, 13.7], [12.32, 11.13, 6.73], [2.3, 6.36, 5.23], [1.6, 8.07, 2.99], [1.43, 2.05, 9.45], [10.89, 8.03, 4.8], [9.09, 0.05, 8.14], [10.98, 6.17, 8.46], [1.8, 3.82, 0.5], [2.6, 8.56, 12.35], [5.62, 12.81, 4.64], [12.35, 12.89, 9.77], [9.11, 3.83, 10.34], [0.54, 6.66, 9.82], [9.64, 10.1, 6.3], [2.69, 11.68, 6.68], [0.61, 14.06, 1.98], [9.3, 14.19, 5.32], [5.96, 4.1, 1.24], [3.03, 3.83, 4.02], [3.83, 5.16, 8.03], [12.48, 9.97, 9.97], [7.7, 11.78, 2.87], [13.36, 1.8, 5.75], [6.71, 1.65, 8.39], [0.98, 4.55, 8.03], [3.98, 5.61, 14.3], [8.77, 6.02, 5.0]], "Se": [[6.35, 0.43, 13.98], [8.77, 9.2, 10.47], [0.59, 4.1, 12.73], [8.06, 1.62, 11.33], [7.42, 6.4, 12.59], [6.42, 9.18, 4.45], [2.99, 12.99, 14.02], [1.53, 10.86, 11.81], [3.64, 2.12, 14.26], [8.99, 13.79, 1.72], [4.87, 8.64, 10.76], [10.56, 5.23, 2.93], [12.53, 2.53, 9.03], [14.44, 1.12, 14.53], [6.31, 2.32, 5.88], [10.28, 9.08, 13.61], [7.41, 6.88, 7.46], [3.67, 9.55, 14.47], [9.7, 2.33, 0.34], [5.97, 11.43, 0.95], [0.67, 12.8, 8.73], [7.81, 7.91, 1.52], [13.75, 13.55, 11.86], [11.77, 5.18, 14.12], [6.03, 10.41, 7.7], [10.16, 12.57, 11.24]], "Te": [[6.63, 12.33, 10.93], [4.65, 0.33, 3.03], [3.78, 3.43, 10.36], [12.59, 10.45, 2.3], [14.27, 6.03, 2.33], [14.1, 8.22, 13.71]]}}, "density": {"method": "The volume that VASP's r²SCAN+rVV10 gave after the learned potential's quench.", "known_error": "It was about 4% under the measured density in 32 chalcogenide glasses and films.", "g_per_cm3": 5.46}, "thermal_conductivity": {"method": "Calculated by the harmonic theory of Allen and Feldman, in r²SCAN+rVV10 without spin, by our plane-wave PAW DFT code. That relaxed the cell's atoms again at its volume, to 0.003 eV/Å, and found its force constants by perturbation theory, at 300 eV and Γ. They were interpolated to 4×4×4 wavevectors, with the long-ranged forces of the Born charges. A mode's diffusivity sums its couplings to the others by the heat flux, and we gave that sum's delta function a Gaussian's standard deviation of 0.35 meV, which is four spacings of the lower half of the modes. The modes have Bose–Einstein statistics, and the structure is frozen at every temperature. Anharmonicity, the long free paths of sound waves, any electrons' heat and a film's interfaces are left out.", "known_error": "It usually reads low, and it failed its check on changes. For about 35 chalcogenide glasses and films at room temperature, it gave a median of about 0.75 of the measured value, and 0.6 to 1.15 for eight in ten. Most bulk selenides read about 0.7, as did Ge₂Sb₂Te₅, the best-measured film, while one laboratory's films and two Te-rich glasses mostly read high. It followed the changes among bulk Ge–Ga–Se glasses, but among like tellurides it did worse than assuming none. Other temperatures are unchecked, and many such glasses soften or crystallise below 600 K.", "at_300_k_w_per_m_k": 0.152, "along_x_y_and_z_at_300_k_w_per_m_k": [0.144, 0.146, 0.166], "by_temperature_w_per_m_k": {"100 K": 0.141, "150 K": 0.148, "200 K": 0.15, "250 K": 0.151, "300 K": 0.152, "400 K": 0.153, "500 K": 0.153, "600 K": 0.153}}, "dielectric_response": {"method": "Perturbation theory in r²SCAN+rVV10 by our DFT code, on one shifted k-point, with the ions' part from the harmonic modes at Γ. One soft mode can dominate that part in a cell.", "known_error": "These weren't checked against measurements, and defect levels in a quenched cell's gap can inflate them. In 99 chalcogenide cells the electronic constant was a median 6% above that of a method in VASP, and the static one 9%. In this cell, the program warned that the k-points may be too few for this response.", "electronic_dielectric_constant": 18.3, "static_dielectric_constant": 34.4, "mean_born_charges_e": {"Ge": 1.86, "Sb": 0.93, "Se": -2.54, "Te": -2.04}}, "run_times": ["r²SCAN+rVV10 relaxation, perturbation theory with a field and Allen–Feldman sums in our DFT code (99 atoms): 1,039 s on 16 vCPUs (AMD EPYC)."]}